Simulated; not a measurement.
{"material": "amorphous SiO₂/largely crystalline HfO₂ with an oxide layer of 75% Pb and 25% Cs", "family": "dipole layers between amorphous silica and largely crystalline hafnia", "design": {"dopant": "Cs", "codopant": "Pb", "share": 75}, "added_cations_1e14_per_cm2": {"Cs": 1.81, "Pb": 5.44}, "method": "Learned potentials made this structure. NEP89 quenched the two films, and PET-MAD relaxed them, and then, with every mass set to 25 u, melted the middle of the stack at 5000 K, held it at 3200 K for 4.5 ps, cooled it to 1400 K in 9 ps and then to 100 K, and relaxed it. r²SCAN at 500 eV (PAW, Γ point, dipole correction) then relaxed it for up to 12 steps, towards 0.12 eV/Å. Atoms tagged 0 stayed where the potentials put them, and those tagged 2 moved as one body. The undoped stacks' and crystalline oxides' values were calculated beforehand in the DFT code, with the same PAW files. A threshold shift is the vacuum step of a blank, which is the same stack with a layer of HfO₂, less this stack's.", "check_against_measurements": "This method missed its check: for six elements, differences between mean shifts were 0.32 V off, where 0.25 was allowed and predicting no change gives 0.44. That supports a large change's direction, and not its size. The other quantities are unchecked. No measured shift was compared for Cs. No measured shift was compared for Pb.", "limits": "There is no silicon channel, gate metal or fixed charge, and the layer was put at the interface by hand. The potentials have no explicit long-range electrostatics. PET-MAD's energies favour large dipoles more than r²SCAN's do, so it probably exaggerates differences between layers. The slab's free faces can set its gap. The melt's height is fixed by an assumed volume for each oxide, which the added thickness mostly repeats.", "note": "This is one small glass. Its step scatters from glass to glass by 0.6 to 1.2 V, depending on the layer, so only the mean of many is a prediction. A state's shares are as the DFT code divides it among the atoms, and another division would give other shares.", "zero_of_the_shifts": "The blank only adds HfO₂ to HfO₂, which should shift nothing, yet its vacuum step lies 0.26 ± 0.05 V from that of the stack with no layer, for an unknown cause. So the zero of these shifts is unsure by about that much, and those from the blank were mostly more negative than the measured ones.", "threshold_shift_of_all_cells_V": {"mean": -1.32, "standard_error": 0.08, "cells": 127, "mean_from_the_stack_with_no_layer": -1.052}, "r2SCAN": {"vacuum_step_hafnia_less_silica_eV": -0.399, "slab_gap_eV": 3.368, "highest_filled_state_shares": {"O": 0.74, "Si": 0.01, "Hf": 0.03, "Cs": 0.01, "Pb": 0.2}, "lowest_empty_state_shares": {"O": 0.41, "Si": 0.02, "Hf": 0.06, "Cs": 0.01, "Pb": 0.5}, "threshold_shift_V": -1.22, "largest_force_left_eV_per_angstrom": 0.107, "dopants": {"Cs": {"effective_coordination_number": 7.22, "oxygen_bond_angstrom": 3.217, "share_of_its_oxygens_on_Si": 0.69, "share_of_its_oxygens_on_Hf": 0.31}, "Pb": {"effective_coordination_number": 4.04, "oxygen_bond_angstrom": 2.385, "share_of_its_oxygens_on_Si": 0.33, "share_of_its_oxygens_on_Hf": 0.67}}, "Si_O_Si_bridges": 45, "oxygens_on_one_Si": 6, "O_O_bonds": 0}, "structure_from_the_learned_potentials": {"cell_angstrom": [10.5, 10.5, 30.0], "elements": "O O O O O O Si Si O Si Si O Si Si O O O Si O O O O O Si O Si O O O O O O Si O O Si Si Si O Si O O O O Si O O O Si O O Si Si Si O Si O O O Si O Si O O O Si O O O Si O O O Hf O Hf O O Hf O O O O O Hf Hf O O O O O O Hf O Hf O O O O Hf O O O O O O Hf Hf Hf Hf O O Hf O O O Hf Hf O O O Hf O O O Hf Hf Hf O Hf O O O Hf Hf O O Hf O O O O O Hf O Cs Pb Cs Pb Pb Pb O O Pb O Pb O O O", "tags": "010010110101110000001111100001100101110110010101000011100010001111111111211221122212122212112112111122211112121122222122212122222121121112112111111111111111111", "positions_angstrom": [[6.141, 8.973, 7.451], [2.27, 4.572, 13.141], [9.391, 1.949, 9.211], [10.166, 5.298, 6.405], [0.907, 7.638, 9.913], [6.963, 2.756, 8.564], [8.351, 3.189, 9.283], [1.761, 9.498, 12.512], [1.742, 6.793, 5.633], [4.263, 8.68, 10.624], [8.683, 5.002, 7.011], [8.91, 0.453, 11.323], [8.914, 3.656, 12.197], [6.331, 7.695, 14.353], [5.403, 3.307, 6.606], [3.148, 7.397, 7.81], [1.824, 9.548, 8.134], [3.17, 6.574, 6.405], [3.683, 3.306, 8.584], [4.172, 9.455, 9.201], [5.562, 9.294, 11.366], [8.602, 2.399, 13.169], [9.023, 7.162, 11.112], [3.396, 3.578, 10.198], [4.467, 7.098, 10.362], [0.199, 6.823, 6.156], [8.494, 9.266, 6.727], [4.538, 7.1, 5.677], [6.724, 8.22, 5.156], [3.356, 2.319, 11.2], [2.007, 4.411, 10.434], [7.877, 6.436, 6.79], [0.592, 8.653, 8.721], [0.021, 3.74, 12.046], [10.077, 9.801, 9.205], [9.031, 0.416, 9.71], [0.092, 7.477, 11.281], [5.571, 10.085, 12.782], [7.638, 0.006, 8.966], [7.812, 6.417, 11.887], [5.4, 9.008, 13.975], [3.407, 5.007, 6.657], [8.854, 4.558, 8.585], [0.769, 6.242, 12.031], [5.357, 8.448, 6.094], [1.42, 5.313, 19.089], [4.016, 9.436, 6.436], [4.337, 0.588, 12.815], [8.147, 7.855, 5.945], [7.968, 3.675, 6.326], [6.979, 1.038, 6.618], [7.304, 10.127, 7.439], [3.02, 1.502, 12.589], [5.323, 5.772, 10.063], [6.885, 0.49, 12.973], [4.506, 4.257, 7.573], [0.11, 7.644, 7.558], [5.345, 5.358, 8.486], [7.227, 7.425, 12.981], [3.329, 9.028, 7.885], [9.567, 7.525, 5.177], [6.842, 2.643, 6.954], [8.078, 3.432, 10.843], [9.252, 10.487, 14.048], [2.955, 8.81, 11.596], [8.498, 0.743, 12.883], [4.614, 4.503, 10.788], [1.986, 9.179, 14.066], [6.773, 5.973, 10.734], [1.323, 4.736, 11.873], [0.329, 8.828, 12.117], [1.739, 0.574, 12.178], [10.395, 3.568, 24.842], [1.929, 6.435, 17.306], [8.557, 7.916, 19.059], [10.393, 10.259, 23.317], [5.144, 9.141, 23.029], [6.9, 2.449, 20.673], [5.233, 6.636, 20.714], [5.143, 6.419, 22.83], [5.144, 3.889, 23.02], [6.891, 3.57, 24.84], [6.689, 3.932, 17.451], [8.643, 9.144, 23.024], [5.25, 1.202, 20.654], [6.893, 5.008, 23.31], [10.396, 6.375, 24.782], [10.391, 1.126, 24.794], [3.44, 5.135, 17.455], [1.642, 9.139, 23.025], [10.431, 5.262, 21.221], [3.276, 5.157, 21.096], [1.642, 7.667, 24.414], [3.37, 0.304, 21.097], [3.361, 4.186, 19.299], [8.644, 3.894, 23.028], [10.35, 10.45, 21.128], [10.406, 7.809, 20.829], [8.79, 5.213, 19.252], [7.007, 9.135, 19.608], [5.151, 1.168, 22.833], [8.643, 6.421, 22.827], [3.39, 8.815, 24.844], [5.6, 0.041, 19.064], [1.29, 0.068, 19.018], [1.139, 5.735, 15.679], [7.131, 3.998, 19.344], [1.643, 2.42, 24.418], [8.673, 6.637, 20.712], [5.143, 7.668, 24.417], [4.407, 2.569, 19.552], [10.369, 2.478, 21.122], [10.395, 5.006, 23.311], [3.394, 6.372, 24.786], [1.648, 6.416, 22.828], [10.392, 8.816, 24.841], [3.393, 10.253, 23.316], [10.308, 9.153, 19.125], [6.892, 6.376, 24.785], [6.894, 8.817, 24.842], [8.644, 1.174, 22.833], [1.502, 1.17, 20.649], [1.645, 3.887, 23.024], [6.941, 7.786, 21.115], [3.394, 3.566, 24.841], [3.394, 5.005, 23.311], [8.642, 7.671, 24.412], [5.145, 2.422, 24.415], [3.396, 1.124, 24.785], [8.674, 1.322, 20.67], [1.639, 1.167, 22.836], [5.265, 5.142, 19.363], [2.905, 7.938, 16.436], [6.894, 10.259, 23.318], [10.423, 3.894, 19.716], [6.98, 10.459, 21.225], [6.988, 5.263, 21.165], [8.644, 2.421, 24.419], [3.409, 7.689, 20.694], [8.876, 2.704, 19.085], [6.898, 1.126, 24.793], [2.82, 2.2, 14.002], [7.325, 8.064, 15.556], [1.607, 6.714, 20.676], [1.406, 7.782, 18.818], [5.501, 3.621, 13.731], [9.506, 8.37, 14.998], [7.631, 1.174, 16.587], [5.755, 6.006, 17.106], [2.987, 6.981, 14.244], [3.581, 9.203, 18.94], [10.391, 9.189, 16.972], [1.73, 2.833, 19.43], [1.19, 3.548, 14.798], [8.335, 5.09, 12.724], [1.852, 10.039, 16.244], [8.609, 10.458, 19.148], [5.339, 6.451, 14.607], [5.519, 7.823, 19.017]]}, "structure_after_r2SCAN": {"cell_angstrom": [10.5, 10.5, 30.0], "elements": "O O O O O O Si Si O Si Si O Si Si O O O Si O O O O O Si O Si O O O O O O Si O O Si Si Si O Si O O O O Si O O O Si O O Si Si Si O Si O O O Si O Si O O O Si O O O Si O O O Hf O Hf O O Hf O O O O O Hf Hf O O O O O O Hf O Hf O O O O Hf O O O O O O Hf Hf Hf Hf O O Hf O O O Hf Hf O O O Hf O O O Hf Hf Hf O Hf O O O Hf Hf O O Hf O O O O O Hf O Cs Pb Cs Pb Pb Pb O O Pb O Pb O O O", "tags": "010010110101110000001111100001100101110110010101000011100010001111111111211221122212122212112112111122211112121122222122212122222121121112112111111111111111111", "positions_angstrom": [[6.141, 8.973, 7.451], [2.234, 4.385, 13.042], [9.391, 1.949, 9.211], [10.166, 5.298, 6.405], [0.964, 7.643, 9.896], [6.963, 2.756, 8.564], [8.344, 3.186, 9.287], [1.865, 9.429, 12.547], [1.742, 6.793, 5.633], [4.33, 8.669, 10.611], [8.683, 5.002, 7.011], [8.965, 0.435, 11.312], [8.903, 3.643, 12.146], [6.58, 7.722, 14.363], [5.403, 3.307, 6.606], [3.148, 7.397, 7.81], [1.824, 9.548, 8.134], [3.17, 6.574, 6.405], [3.683, 3.306, 8.584], [4.172, 9.455, 9.201], [5.642, 9.27, 11.343], [8.675, 2.383, 13.139], [9.12, 7.096, 11.066], [3.435, 3.556, 10.208], [4.507, 7.088, 10.344], [0.199, 6.823, 6.156], [8.494, 9.266, 6.727], [4.538, 7.1, 5.677], [6.724, 8.22, 5.156], [3.387, 2.273, 11.188], [2.053, 4.402, 10.376], [7.877, 6.436, 6.79], [0.592, 8.653, 8.721], [-0.034, 3.76, 11.811], [10.077, 9.801, 9.205], [9.037, 0.416, 9.706], [0.176, 7.448, 11.276], [5.694, 10.035, 12.776], [7.638, 0.006, 8.966], [7.884, 6.418, 11.865], [5.517, 8.942, 13.966], [3.407, 5.007, 6.657], [8.854, 4.558, 8.585], [0.871, 6.222, 12.021], [5.357, 8.448, 6.094], [2.321, 5.019, 19.018], [4.016, 9.436, 6.436], [4.486, 0.576, 12.797], [8.147, 7.855, 5.945], [7.968, 3.675, 6.326], [6.979, 1.038, 6.618], [7.304, 10.127, 7.439], [3.151, 1.478, 12.613], [5.357, 5.754, 10.073], [7.028, 0.396, 13.02], [4.506, 4.257, 7.573], [0.11, 7.644, 7.558], [5.345, 5.358, 8.486], [7.41, 7.494, 12.943], [3.329, 9.028, 7.885], [9.567, 7.525, 5.177], [6.842, 2.643, 6.954], [8.001, 3.4, 10.835], [9.47, 10.499, 14.008], [3.036, 8.8, 11.582], [8.622, 0.72, 12.884], [4.66, 4.479, 10.798], [2.114, 8.971, 14.059], [6.811, 5.998, 10.73], [1.314, 4.684, 11.795], [0.418, 8.8, 12.117], [1.854, 0.526, 12.316], [11.29, 3.263, 24.756], [2.748, 6.132, 17.238], [9.428, 7.619, 18.986], [11.288, 9.953, 23.23], [6.038, 8.835, 22.943], [7.784, 2.15, 20.569], [6.103, 6.349, 20.636], [6.037, 6.113, 22.744], [6.039, 3.583, 22.934], [7.786, 3.264, 24.753], [7.543, 3.671, 17.388], [9.538, 8.838, 22.938], [6.13, 0.911, 20.574], [7.788, 4.702, 23.224], [11.29, 6.069, 24.696], [11.286, 0.82, 24.707], [4.352, 4.953, 17.387], [2.537, 8.833, 22.939], [11.33, 4.966, 21.137], [4.18, 4.866, 21.011], [2.537, 7.361, 24.327], [4.254, -0.008, 20.99], [4.263, 3.92, 19.211], [9.539, 3.588, 22.941], [11.237, 10.15, 21.025], [11.278, 7.518, 20.767], [9.692, 4.928, 19.17], [7.876, 8.835, 19.527], [6.046, 0.862, 22.746], [9.538, 6.116, 22.741], [4.285, 8.509, 24.758], [6.461, -0.253, 18.986], [2.167, -0.225, 18.91], [1.854, 5.34, 15.724], [8.03, 3.719, 19.272], [2.538, 2.114, 24.332], [9.555, 6.342, 20.636], [6.037, 7.362, 24.33], [5.295, 2.297, 19.49], [11.257, 2.175, 21.04], [11.29, 4.7, 23.224], [4.288, 6.067, 24.699], [2.542, 6.11, 22.741], [11.286, 8.511, 24.754], [4.288, 9.948, 23.229], [11.145, 8.882, 19.065], [7.787, 6.07, 24.698], [7.788, 8.512, 24.756], [9.539, 0.868, 22.746], [2.392, 0.867, 20.557], [2.54, 3.581, 22.937], [7.81, 7.492, 21.033], [4.289, 3.261, 24.754], [4.289, 4.699, 23.224], [9.537, 7.366, 24.326], [6.04, 2.116, 24.328], [4.29, 0.819, 24.699], [9.552, 1.034, 20.591], [2.534, 0.861, 22.749], [6.158, 4.871, 19.28], [3.467, 7.697, 16.235], [7.788, 9.954, 23.231], [11.322, 3.592, 19.647], [7.853, 10.162, 21.14], [7.88, 4.964, 21.073], [9.538, 2.115, 24.333], [4.279, 7.403, 20.58], [9.767, 2.418, 19.008], [7.792, 0.821, 24.706], [3.023, 2.172, 14.045], [7.608, 8.182, 15.501], [2.475, 6.431, 20.603], [2.226, 7.499, 18.716], [5.694, 3.466, 14.089], [9.863, 8.404, 14.96], [8.191, 0.955, 16.625], [6.632, 5.776, 17.049], [3.384, 6.843, 14.106], [4.452, 8.923, 18.81], [11.045, 9.016, 16.911], [2.64, 2.549, 19.388], [1.289, 3.397, 14.755], [8.348, 5.072, 12.71], [2.488, 9.831, 16.206], [9.454, 10.177, 19.078], [5.696, 6.408, 14.648], [6.395, 7.519, 18.91]]}, "run_times": ["melt and quench of 2 cells with the learned potential PET-MAD, 64 runs (159 atoms): 3,173 to 6,071 s each on 4 vCPUs (AMD EPYC).", "r²SCAN relaxation, 127 runs (159 atoms): 117 to 1,198 s each on 16 vCPUs (AMD EPYC, Intel Xeon).", "HSE06 single point, 4 runs (159 atoms): 474 to 796 s each on 16 vCPUs (AMD EPYC, Intel Xeon)."]}